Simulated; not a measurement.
{"formula": "Zr4NiPt", "space_group": "I422", "property": "electric field gradients and quadrupole couplings", "method": {"name": "r²SCAN", "program": "dft", "known_error": "These runs use's own PAW data, which differ from the ground state's."}, "notes": ["The gradients are for atoms at rest. Vzz is the tensor's principal value of largest size. A coupling is the size of eQVzz/h, for the isotope's tabulated quadrupole moment Q (Stone, IAEA, INDC(NDS)-0833, 2021).", "Spin–orbit coupling is left out, which can move the gradients at and beside Pt. In our tests it moved some heavy elements' by next to nothing, and Bi's in Bi₂Se₃ by over half.", "We haven't compared a gradient at Pt with measurement, so the known error doesn't cover it."], "caution": "Some of these results are doubtful; see the notes after them.", "values": {"sites": {"Zr": {"Vzz_1e21_V_per_m2": -7.98, "asymmetry": 0.73, "isotope": "91Zr", "quadrupole_coupling_size_MHz": 34.0, "highest_NQR_line_MHz": 9.39}, "Ni": {"Vzz_1e21_V_per_m2": null}, "Pt": {"Vzz_1e21_V_per_m2": -10.7, "asymmetry": 0.0, "Vzz_axis": "along c (towards a neighbouring Ni)"}}}, "structure": {"cell": {"a": 6.603, "c": 5.325}, "sites": [["Zr", "8j", 0.3386, 0.8386, 0.25], ["Ni", "2a", 0, 0, 0], ["Pt", "2b", 0, 0, 0.5]], "relaxed_in": "r²SCAN", "starting_structure": "a calculated one from the Alexandria database"}, "ground_state": {"method": "r²SCAN", "program": "dft", "energy_above_hull_meV_per_atom": 3, "magnetic_order": "none"}, "notes_on_the_results": {"notes": ["In 10²¹ V/m², Vzz comes out as −0.1 (asymmetry 0.00) at Ni. That isn't given as a value, since it changes much with the k-points.", "By Löwdin's projections in the DFT code, Pt's d orbitals hold 8.87 electrons, and dxy + dx²−y² − (dxz + dyz)/2 − dz² is +0.03, with z along the axis of Vzz. These counts move charge from anions to cations, so they compare only between sites with like neighbours, and to about 0.03 electron. A positive imbalance makes Vzz more positive, but uneven p orbitals, which aren't counted, often outweigh it.", "The gradient at Pt is what is left of large parts that cancel.", "At Zr, a coarser mesh of k-points may change the gradient by up to a quarter, or by 0.04 × 10²¹ V/m² where it is small."]}, "run_times": {"this_property": ["r²SCAN single point with electric field gradients (6 atoms, 16×16×16 k-mesh): 60 s on 4 vCPUs (Intel Xeon).", "r²SCAN single point with electric field gradients on a coarser k-mesh as a check (6 atoms, 12×12×12 k-mesh): 38 s on 4 vCPUs (Intel Xeon).", "r²SCAN single point (6 atoms, 768 k-points): 24 s on 4 vCPUs (AMD EPYC).", "Together these used 8.1 vCPU-minutes."]}}